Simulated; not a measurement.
{"title": "On bare CaO(100), WF₆ converts the oxide: one Ca atom leaves with F ligands, and the rest of the reagent stays", "sort": "conversion", "process": "A model of a step in thermal atomic layer etching. Materials and reagents are varied systematically, so this pair needn't be a known or workable etch.", "surface": "bare CaO(100). The reacting atom is one of the top Ca atoms, chosen for its low coordination. It starts with 5 O as neighbours.", "notation": "Each energy is that of its equation's right side less the left, so it's negative where energy is released. What isn't in square brackets is a gas.", "series": [{"series": "On oxides, WF₆ converts the oxide: a metal atom leaves with F ligands, and the rest of the reagent stays", "what_changes": "the surface", "here": "bare CaO(100)"}, {"series": "On the (100) face of a rock-salt oxide, WF₆ converts the oxide: a metal atom leaves with F ligands, and the rest of the reagent stays", "what_changes": "the compound", "here": "CaO"}, {"series": "On bare CaO(100), a reagent converts the oxide: one Ca atom leaves with F ligands, and the rest of the reagent stays", "what_changes": "the reagent", "here": "WF₆"}], "method": {"slab": "The slab was cut from the crystal, at r²SCAN+rVV10's lattice, as a stoichiometric and nonpolar one whose ending the learned potential PET-MAD chose. Both its sides were relaxed in r²SCAN+rVV10 before its lowest atoms were held. For this record DFT relaxed all but the 24 held atoms of the slab's 96 (Ca₄₈O₄₈), in a periodic cell of 12.19 by 12.19 Å at 67° (1.37 nm²) that is 27.5 Å high.", "dft": "Plane-wave PAW DFT in our DFT code, with a cutoff of 570 eV (around which the plane waves fade out), the Γ point alone, Gaussian smearing of 0.02 eV and a dipole correction. Each gas is one molecule in a box, at the same cutoff. Structures were converged on r²SCAN+rVV10's own forces, to 0.03 eV/Å unless a doubt says otherwise, by our optimiser, in which a learned potential only chooses the next point. Each energy is then a single point with a search for lower electronic states, magnetic ones included. The values in HSE06-D3(BJ), rev-vdW-DF2, RPBE and ωB97M-V are such single points on r²SCAN+rVV10's structures, and not those methods' own minima or saddles. RPBE has no dispersion term, so can put a state that dispersion binds, as it does a large adsorbed molecule, far too high.", "search": "Each changed surface was searched with the potential PET-MAD-S 1.6, learned from r²SCAN without spin, with D3(BJ) added, in 528 relaxations from random starts, short hot dynamics, ligands placed anew and hops of anions. Only forms in which every ligand is whole and bonded to some metal atom or the new centre, and no other metal atom has moved by over 1.6 Å, were counted. Those counts include a deeper search, from new starts and with more moves of anions, for the surface with 1 W in place of its Ca atom, and 4 F adsorbed. Molecules' shapes and spins were searched with the learned potential OrbMol-v2. DFT relaxed the lowest one or few of each, and its own lowest is given. A lower form may exist."}, "known_errors": ["This sort of step hasn't been checked against measurements on surfaces.", "A search with twice the effort and another seed led DFT to a form of one of the changed surfaces over 0.1 eV lower in 11 of 46 repeated cases (by up to 1.33 eV). Those repeats were made without any deeper search. On halides, slabs with 1.5 to 2.1 times the atoms changed 12 cases' energies by 0.076 eV on average (2.1% of their mean size), and by at most 0.22. VASP, on the same structures and where it found the same total moments, changed 26 cases' energies by 0.035 eV on average (1.3% of their mean size), and by at most 0.18. A finer k-mesh changed 24 cases' energies by 0.007 eV on average (0.2% of their mean size), and by at most 0.08.", "With two or more ligands on the atom, one search alone can miss a far lower form. ", "Molecules and crystals passed our check of the changes between like cases, against measured or tabulated enthalpies, which include the vibrations that these energies lack. r²SCAN+rVV10's mean errors, with their shares of the enthalpies' mean size, were 0.17 eV (5%) for 19 sublimations of halides, 0.10 eV (9%) for 13 gaseous dimers and adducts, 0.31 eV (33%) for 9 gas reactions that each exchange two to four F for Cl (half of it from InF₃ alone) and 0.33 eV (35%) for 4 reactions that form gaseous acetylacetonates. In the first two groups its values mostly lie above the enthalpies. On r²SCAN+rVV10's structures the four shares were 4, 8, 50 and 52% in HSE06-D3(BJ); 11, 10, 39 and 46% in rev-vdW-DF2; 43, 42, 41 and 53% in RPBE; 4, 5, 35 and 24% in ωB97M-V.", "Energies are electronic ones, extrapolated to no smearing, with no zero-point, thermal or entropy terms and no spin–orbit coupling. They hold for this slab and coverage, and the slab's size wasn't varied for this case.", "These are differences between minima. No barrier was calculated, nor any decomposition of the ligands, and each gas is the one written molecule, though some would condense or form larger ones.", "A conversion counts from the free reagent and the bare surface, so it includes the binding of all that stays. The merely adsorbed reagent may lie far lower, so a negative value doesn't show that the oxide is etched."], "values": [{"quantity": "energy of the conversion", "definition": "[the starting surface] + WF₆ → [the surface with 1 W in place of its Ca atom, and 4 F adsorbed] + CaF₂", "eV": {"r²SCAN+rVV10": -3.51, "HSE06-D3(BJ)": -3.84, "rev-vdW-DF2": -3.5, "RPBE": -4.06, "ωB97M-V": -3.64}, "agreement": "The 4 methods with dispersion agree on the sign, and span 0.34 eV, or 10% of r²SCAN+rVV10's value. RPBE, without dispersion, has the same sign as r²SCAN+rVV10."}], "notes": ["In the converted surface, 3 of the surface's own O have changed site. That state's energy includes this, on which the methods can differ much.", "HSE06-D3(BJ)'s values are less sure, since the program warned of the surface with 1 W in place of its Ca atom, and 4 F adsorbed (dispersion reference change).", "D3's coefficients for W switch near these structures, by a step of about 0.10 eV for each such atom, so HSE06-D3(BJ)'s values, and any that build on them, are less sure."], "states": {"about": "All of these are r²SCAN+rVV10's, unless a key names another method. An atom's number is its place in the cell, and a bonded neighbour is any atom within about 1.3 times the sum of the covalent radii. A slab's gap and edges are those of the whole thin slab at its k-points, surface states and underside included, so they aren't the material's own. Where a molecule has no bound empty level, its LUMO is a state of its box. The dipole is the whole cell's, and is positive where its positive end is on top. Numbers differ from state to state. Positions are those of the reacting atom, its ligands and their bonded neighbours, or of the atoms around a vacancy, with the vacuum along +z.", "each": [{"state": "the starting surface", "formula": "Ca₄₈O₄₈", "bonded_neighbours_Å": {"Ca41": "O55 2.35, O77 2.39, O81 2.39, O76 2.39, O79 2.39"}, "bonds_that_tie_it_to_the_surface_Å": {"Ca41": [2.35, 2.39, 2.39, 2.39, 2.39]}, "bader_charges_e": {"Ca41": 1.54}, "gap_eV": {"r²SCAN+rVV10": 3.33, "HSE06-D3(BJ)": 4.01}, "band_edges_from_the_vacuum_eV": {"r²SCAN+rVV10": {"highest_filled": -4.25, "lowest_empty": -0.92}, "HSE06-D3(BJ)": {"highest_filled": -4.85, "lowest_empty": -0.83}}, "dipole_e_Å": 0.01, "positions_Å": "Ca41 8.44 5.63 13.12; O55 8.44 5.63 10.77; O76 10.78 5.16 13.09; O77 8.91 7.97 13.09; O79 7.97 3.28 13.09; O81 6.09 6.09 13.09"}, {"state": "WF₆", "formula": "WF₆", "bonded_neighbours_Å": {"W1": "F2 1.84, F3 1.84, F7 1.84, F5 1.84, F4 1.84, F6 1.84"}, "bader_charges_e": {"W1": 3.51, "F7": -0.58}}, {"state": "the surface with 1 W in place of its Ca atom, and 4 F adsorbed", "formula": "Ca₄₇WO₄₈F₄", "other_starts_relaxed_by_dft_lie_higher_by_eV": [0.1, 0.15, 0.47, 0.49, 0.57, 0.57], "bonded_neighbours_Å": {"W96": "O78 1.75, O80 1.77, O75 1.78, O76 1.85"}, "bonds_that_tie_it_to_the_surface_Å": {"W96": [1.77, 1.78, 1.85]}, "ligands'_bonds_to_metal_atoms_Å": ["F: F97–Ca37 2.18, F97–Ca40 2.17", "F: F98–Ca24 2.30, F98–Ca41 2.41, F98–Ca42 2.24, F98–Ca45 2.39", "F: F99–Ca30 2.31, F99–Ca43 2.50, F99–Ca44 2.28, F99–Ca45 2.42", "F: F100–Ca21 2.34, F100–Ca38 2.25, F100–Ca41 2.33"], "bader_charges_e": {"W96": 2.87, "F97": -0.84, "F98": -0.86, "F99": -0.86, "F100": -0.86, "sum over the ligands": -3.43}, "gap_eV": {"r²SCAN+rVV10": 3.4, "HSE06-D3(BJ)": 4.08}, "band_edges_from_the_vacuum_eV": {"r²SCAN+rVV10": {"highest_filled": -5.7, "lowest_empty": -2.3}, "HSE06-D3(BJ)": {"highest_filled": -6.37, "lowest_empty": -2.28}}, "dipole_e_Å": -1.07, "positions_Å": "Ca21 10.74 5.23 10.79; Ca24 7.99 3.33 10.70; Ca30 6.16 6.11 10.73; Ca37 14.16 9.45 13.27; Ca38 13.25 4.65 13.10; Ca40 11.80 7.81 14.09; Ca41 10.30 2.82 13.16; Ca42 7.48 0.77 13.11; Ca43 6.42 8.57 13.25; Ca44 3.64 6.61 13.13; Ca45 5.65 3.74 13.15; O75 10.13 7.12 15.55; O76 8.84 7.85 13.11; O78 8.32 5.12 14.43; O80 7.22 7.64 15.34; W96 8.63 6.83 14.64; F97 13.33 8.87 15.21; F98 7.90 2.96 12.97; F99 5.87 6.15 13.02; F100 11.03 5.03 13.10"}, {"state": "CaF₂", "formula": "CaF₂", "bonded_neighbours_Å": {"Ca1": "F3 1.98, F2 1.98"}, "bader_charges_e": {"Ca1": 1.65, "F2": -0.82, "F3": -0.82}, "homo_lumo_gap_eV": {"r²SCAN+rVV10": 5.87, "HSE06-D3(BJ)": 6.58}, "positions_Å": "Ca1 7.65 8.35 7.59; F2 8.31 9.45 9.10; F3 7.84 6.47 6.99"}]}, "run_times": ["r²SCAN+rVV10 relaxation in our DFT code, with the learned potential PET-MAD choosing the steps, 8 runs (96 to 100 atoms): 33 to 172 s each on 16 vCPUs (AMD EPYC, Intel Xeon).", "r²SCAN+rVV10 single point in our DFT code, with a search for lower electronic states, 8 runs (96 to 100 atoms): 51 to 287 s each on 16 vCPUs (AMD EPYC, Intel Xeon).", "search for low forms with the learned potential PET-MAD and D3(BJ), 4 runs (97 to 100 atoms): 1,175 to 2,875 s each on 16 vCPUs (AMD EPYC, Intel Xeon).", "search for low forms with the learned potential PET-MAD and D3(BJ) (96 atoms): 1,881 s on 32 vCPUs (AMD EPYC).", "rev-vdW-DF2 single point in our DFT code, with a search for lower electronic states, 2 runs (96 to 100 atoms): 46 to 58 s each on 16 vCPUs (AMD EPYC).", "RPBE single point in our DFT code, with a search for lower electronic states, 2 runs (96 to 100 atoms): 28 to 42 s each on 16 vCPUs (AMD EPYC, Intel Xeon).", "HSE06-D3(BJ) single point in our DFT code, with a search for lower electronic states (96 atoms): 23 s on one H200.", "ωB97M-V single point in our DFT code, with a search for lower electronic states (96 atoms): 26 s on one H200.", "search for a molecule's low forms with the learned potential OrbMol-v2, 2 runs (3 to 7 atoms): 8 to 25 s each on 8 vCPUs (AMD EPYC).", "r²SCAN+rVV10 relaxation of a molecule in our DFT code, with the learned potential OrbMol-v2 choosing the steps, 2 runs (3 to 7 atoms): 17 s each on 16 vCPUs (AMD EPYC).", "r²SCAN+rVV10 single point of a molecule in our DFT code, with a search for lower electronic states, 2 runs (3 to 7 atoms): 32 to 41 s each on 8 vCPUs (AMD EPYC).", "rev-vdW-DF2 single point of a molecule in our DFT code, with a search for lower electronic states, 2 runs (3 to 7 atoms): 20 to 24 s each on 8 vCPUs (AMD EPYC).", "RPBE single point of a molecule in our DFT code, with a search for lower electronic states, 2 runs (3 to 7 atoms): 10 to 15 s each on 8 vCPUs (AMD EPYC).", "HSE06-D3(BJ) single point of a molecule in our DFT code, with a search for lower electronic states (7 atoms): 8 s on one H200.", "ωB97M-V single point of a molecule in our DFT code, with a search for lower electronic states (7 atoms): 12 s on one H200.", "HSE06-D3(BJ) single point in our DFT code, with a search for lower electronic states (100 atoms): 347 s on 16 vCPUs (AMD EPYC).", "ωB97M-V single point in our DFT code, with a search for lower electronic states (100 atoms): 1,615 s on 16 vCPUs (Intel Xeon).", "HSE06-D3(BJ) single point of a molecule in our DFT code, with a search for lower electronic states (3 atoms): 27 s on 8 vCPUs (AMD EPYC).", "ωB97M-V single point of a molecule in our DFT code, with a search for lower electronic states (3 atoms): 57 s on 8 vCPUs (AMD EPYC)."]}